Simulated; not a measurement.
{"formula": "Sb(SeO3)F", "space_group": "P2_1/m", "property": "Seebeck coefficient against doping and temperature", "of": {"carriers": "electrons"}, "method": {"name": "Boltzmann equation at a constant relaxation time, on HSE06's bands with spin–orbit coupling, as our own script fitted them to its levels and r²SCAN's", "program": "The DFT code and BoltzTraP2 26.3.1", "known_error": "In our only tests with gaps over 1 eV in r²SCAN, on three oxides and TiCoSb, whose gaps reach 2.2 eV, it fell short of all 14 measured coefficients, typically by a third."}, "notes": ["BoltzTraP2 interpolated the bands from 683 k-points that symmetry leaves distinct, and misses further points near the edges by about 2 meV.", "Each mass is that of one parabolic band with as many electrons and the same conductivity or Seebeck coefficient.", "The values without an axis are for grains of all orientations side by side. In so low a symmetry the axes are the conductivity's principal ones, which are found anew at each doping and temperature.", "While one sign of carrier conducts, the coefficient depends on how the relaxation time changes with energy, and not on its length. The second set of values has scattering in proportion to the density of states, which in doped crystals missed measurements by more, nearly always falling short, and sometimes had the wrong sign.", "Doping only moves the Fermi level in the static crystal's bands, which is crude at 10²¹ per cm³. Phonon drag and polarons are left out, and whether the crystal can be so doped or so heated isn't calculated.", "The remaining notes are on the crystal's structure and ground state.", "The gap in r²SCAN+rVV10 is typically 20 to 30% too narrow, by our tests."], "caution": "Some of these results are doubtful; see the notes after them.", "values": {"net_doping_per_cm3": [1e+18, 1e+19, 1e+20, 1e+21], "seebeck_coefficient_microvolt_per_K": {"300 K": [-662, -464, -271, -102], "600 K": [-742, -544, -346, -154], "900 K": [-779, -581, -383, -187]}, "seebeck_coefficient_with_scattering_by_density_of_states_microvolt_per_K": {"300 K": [-596, -399, -213, -81], "600 K": [-700, -502, -307, -127], "900 K": [-746, -547, -350, -158]}, "seebeck_coefficient_by_axis_microvolt_per_K": {"best conducting": {"300 K": [-662, -464, -270, -98], "600 K": [-739, -540, -343, -150], "900 K": [-774, -576, -378, -181]}, "second": {"300 K": [-656, -458, -266, -108], "600 K": [-744, -545, -348, -158], "900 K": [-782, -584, -386, -190]}, "third": {"300 K": [-680, -482, -286, -102], "600 K": [-748, -550, -352, -157], "900 K": [-788, -590, -392, -196]}}, "conductivity_over_relaxation_time_1e18_per_ohm_m_s": {"300 K": [0.023, 0.23, 2.2, 20], "600 K": [0.02, 0.2, 2.0, 19], "900 K": [0.018, 0.18, 1.8, 17]}, "conductivity_over_relaxation_time_by_axis_1e18_per_ohm_m_s": {"best conducting": {"300 K": [0.034, 0.34, 3.4, 30], "600 K": [0.03, 0.3, 3.0, 27], "900 K": [0.026, 0.26, 2.6, 24]}, "second": {"300 K": [0.025, 0.25, 2.4, 21], "600 K": [0.022, 0.22, 2.2, 20], "900 K": [0.019, 0.19, 1.9, 18]}, "third": {"300 K": [0.0085, 0.085, 0.86, 8.7], "600 K": [0.0082, 0.082, 0.82, 7.9], "900 K": [0.0075, 0.075, 0.75, 7.2]}}, "fermi_level_above_the_conduction_band_bottom_eV": {"300 K": [-0.13, -0.07, -0.01, 0.09], "600 K": [-0.32, -0.2, -0.08, 0.06], "900 K": [-0.53, -0.35, -0.17, 0.03]}, "conductivity_mass_in_electron_masses": {"300 K": [1.2, 1.2, 1.3, 1.4], "600 K": [1.4, 1.4, 1.4, 1.5], "900 K": [1.6, 1.6, 1.6, 1.7]}, "seebeck_mass_in_electron_masses": {"300 K": [3.7, 3.7, 3.7, 3.7], "600 K": [3.4, 3.4, 3.4, 3.2], "900 K": [3.0, 3.0, 3.0, 2.8]}, "highest_power_factor_over_relaxation_time_1e10_W_per_m_K2_s": {"300 K": 23, "600 K": 45, "900 K": 58}, "doping_at_that_power_factor_per_cm3": {"300 K": 5e+20, "600 K": 8e+20, "900 K": 1e+21}, "seebeck_coefficient_at_that_power_factor_microvolt_per_K": {"300 K": -146, "600 K": -173, "900 K": -187}, "gap_of_these_bands_eV": 4.76}, "structure": {"cell": {"a": 4.439, "b": 6.844, "c": 6.535, "beta": 100.81}, "sites": [["Sb", "2e", 0.152, 0.25, 0.3465], ["Se", "2e", 0.8163, 0.25, 0.8412], ["O", "2e", 0.1451, 0.25, 0.0339], ["O", "4f", 0.0944, 0.5665, 0.3112], ["F", "2e", 0.7015, 0.25, 0.2707]], "relaxed_in": "r²SCAN+rVV10", "starting_structure": "a calculated one, made by putting other elements into a structure from the Materials Project or the Crystallography Open Database and relaxing it with the learned potential PET-OMat"}, "ground_state": {"method": "r²SCAN+rVV10", "program": "dft", "energy_above_hull_meV_per_atom": 45, "magnetic_order": "none"}, "notes_on_the_results": {"notes": ["The bands are r²SCAN's, corrected by a fit to HSE06's own levels at 40 k-points. Near the edges the fit misses a point that is left out of it by about 2 meV, on average.", "The bands have a gap of 4.76 eV, against a gap of 3.96 eV in r²SCAN with spin–orbit coupling.", "Within 0.3 eV of their bottom, the conduction bands have minima at a point near k = (0.49, 0.37, −0.5) (2 valleys), at a point near k = (0, 0.35, 0.5) (2 valleys, 0.01 eV higher) and at Γ (one valley, 0.09 eV higher). Here k is in the reciprocal axes of the conventional cell. Valleys with a barrier of under 15 meV between them count as one.", "The highest power factor is sought among the dopings of 10¹⁷ to 10²¹ per cm³ that give the coefficient the carriers' own sign, and leave the Fermi level within 0.5 eV of the gap. At 900 K it is still rising at one of those limits."]}, "run_times": {"this_property": ["r²SCAN single point, 2 runs (12 atoms): 8 s (48 k-points) and 15 s (216 k-points) on 4 vCPUs (AMD EPYC).", "r²SCAN single point with band energies (12 atoms, 48 k-points, bands at 125 k-points): 10 s on 16 vCPUs (AMD EPYC).", "r²SCAN single point with band energies, 2 runs (12 atoms, 48 k-points): 8 s (bands at 15 k-points) and 11 s (bands at 48 k-points) on 4 vCPUs (AMD EPYC).", "r²SCAN+SOC single point with band energies, 11 runs (12 atoms, 48 k-points): from 10 s (bands at 9 k-points) to 34 s (bands at 85 k-points) on 16 vCPUs (Intel Xeon), summing to 4.5 min.", "Gaussian-process model of a hybrid's correction to the bands, 3 runs: 2 to 3 s each on 4 vCPUs (AMD EPYC), summing to 7 s.", "HSE06+SOC single point with band energies, 2 runs (12 atoms, 20 k-points, light settings): 87 s (bands at 13 k-points) and 2.3 min (bands at 18 k-points) on 16 vCPUs (Intel Xeon).", "BoltzTraP2, band interpolation and Boltzmann transport (12 atoms, 8 bands, 683 irreducible k-points): 37 s on 4 vCPUs (AMD EPYC).", "BoltzTraP2, band interpolation and search for valleys (12 atoms, 8 bands, 683 irreducible k-points): 28 s on 4 vCPUs (AMD EPYC).", "Together these used 2.4 vCPU-hours."]}}